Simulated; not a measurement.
{"formula": "Bi4Te5S", "space_group": "Cm", "property": "band gap under pressure", "method": {"name": "r²SCAN+rVV10, from cells of slightly less and more volume with the shape and atoms relaxed, at 0 K", "program": "dft", "known_error": "In our tests of r²SCAN on nine mostly stiff crystals without moments, the gap's dE/d ln V was on average 1.0 eV from the measured one and its dE/dP 7 meV per GPa, though a soft crystal's error per GPa can be many times that."}, "notes": ["Its molecules, chains or layers are only weakly bound to one another, so the modulus, and any slope per GPa, is rough.", "The remaining notes are on the crystal's structure and ground state.", "Without spin–orbit coupling, the gap in r²SCAN+rVV10 of a compound of Pb, Bi or Po can be far wider than the real one, as it is in PbTe and Bi₂Te₃.", "With spin–orbit coupling a gap in r²SCAN+rVV10 is usually too narrow, so it needn't be nearer the real one than the gap without."], "caution": "Some of these results are doubtful; see the notes after them.", "values": {"gap_slope_with_pressure_meV_per_GPa": -145, "gap_slope_with_log_volume_eV": 3.87, "least_direct_gap_slope_with_log_volume_eV": 3.87, "hydrostatic_bulk_modulus_GPa": 26.6}, "structure": {"cell": {"a": 20.866, "b": 4.335, "c": 7.49, "beta": 97.09}, "sites": [["Bi", "2a", 0, 0, 0], ["Bi", "2a", 0.2017, 0, 0.4103], ["Bi", "2a", 0.4974, 0, 0.5204], ["Bi", "2a", 0.6968, 0, 0.9108], ["Te", "2a", 0.0997, 0, 0.7068], ["Te", "2a", 0.2827, 0, 0.0997], ["Te", "2a", 0.5962, 0, 0.21], ["Te", "2a", 0.7838, 0, 0.6107], ["Te", "2a", 0.9161, 0, 0.3146], ["S", "2a", 0.4359, 0, 0.8204]], "relaxed_in": "r²SCAN+rVV10", "starting_structure": "a calculated one, made by putting other elements into a structure from the Materials Project or the Crystallography Open Database and relaxing it with the learned potential PET-OMat"}, "ground_state": {"method": "r²SCAN+rVV10", "program": "dft", "energy_above_hull_meV_per_atom": 28, "band_gap_eV": 0.67, "band_gap_with_spin_orbit_eV": 0.0, "magnetic_order": "none"}, "notes_on_the_results": {"notes": ["With 2% less and more volume (steps of 0.02 in ln V), and the shape and atoms relaxed, the pressure changes by +0.60 and −0.47 GPa, which is a bulk modulus of 26.6 GPa. Each 1% of volume changes a by 0.67%, b by 0.16% and c by 0.16%, and the angles too.", "The r²SCAN+rVV10 gap changes by −75 meV when squeezed and by +79 meV when stretched, so dE/d ln V is 3.87 eV and dE/dP is −145.3 meV per GPa.", "The gap stays direct, so the least direct gap has nearly the same slope.", "Spin–orbit coupling closes the gap in r²SCAN+rVV10, so these values, which leave it out, may be far off."]}, "run_times": {"this_property": ["r²SCAN+rVV10 relaxation in a fixed cell, 9 runs (10 atoms, 135 k-points): from 16 s (3 steps) to 39 s (6 steps) on 16 vCPUs (AMD EPYC), summing to 3.7 min.", "r²SCAN+rVV10 single point with band energies, 3 runs (10 atoms, 80 k-points, bands at 33 k-points): 8 to 10 s each on 16 vCPUs (AMD EPYC), summing to 26 s.", "Together these used 66 vCPU-minutes."]}}